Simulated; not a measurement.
{"fragment": "CH3NC(CH3)NCH2", "formula": "C4H8N2", "face": "NiSi(111)", "about": "Part of a network of reactions for the thermal atomic layer deposition of NiSi on itself. The slab was cut from the crystal at rev-vdW-DF2's lattice (a = 5.156, b = 3.364, c = 5.600 Å), and is 8.2 Å thick, with its lowest 57% of atoms held and Ni and Si outermost. In rev-vdW-DF2 it had the lowest surface energy, by only 1 to 3%, of 39 endings of 9 low-index faces that aren't polar, each in its smallest cell, at chemical potentials midway between those of the film's equilibria with its two neighbouring solids. In rev-vdW-DF2's tests of this slab with Cl, CO and an adatom, a finer k-mesh than the energies' moved an energy of adsorption by up to 0.01 eV (0.8%), a wider cell (where the site was the same) by 0.009 eV (0.7%), and more held layers by 0.03 eV (2.3%), where the percentages are of those energies' mean size.", "method": "Plane-wave PAW DFT. rev-vdW-DF2 made the structures and vibrations, from starts that learned potentials proposed, and r²SCAN+rVV10, optB88-vdW and RPBE are single points on those structures. optB88-vdW is close kin to rev-vdW-DF2, so their agreement shows little, and RPBE has no dispersion, so it binds large fragments too weakly. A star marks what is adsorbed. Each fragment is alone in its cell on a clean face, where a film that grows is crowded and rough. Energies are electronic, with no zero-point energy unless they say so. The slab is Ni42Si48, with its lowest 51 atoms held, in a cell of 1.16 nm² by 25 Å, with a dipole correction. Its k-mesh is 2×2 shifted for structures and 3×3 shifted for energies, which are extrapolated from a Gaussian smearing of 0.2 eV. Each energy had a search for lower electronic states. rev-vdW-DF2's also tested for a magnet, and the other methods have spin only where it found one. Free molecules and solids were relaxed in rev-vdW-DF2 too, in cells and meshes of their own, and each method has one cutoff for them and the slab. Atoms count as bonded within 1.22 times the sum of their covalent radii plus 0.1 Å, and hollows of different stacking aren't told apart. Wavenumbers are with the slab held still, so by the reduced mass the stretch of a bond to one of its atoms is too low, by up to about half where that atom is much the lighter.", "search": "The learned potential PET-MAD relaxed 112 starts, which were made by docking it at random sites. It then tried 96 changes to the lowest. Another learned potential relaxed 144 more starts. DFT relaxed 5 of the proposed structures.", "known_errors": ["Against 9 binding energies of H, O and small molecules on Ru, Rh and Ir, derived from measurements, the mean absolute error was 0.33 eV (29% of the mean size) in rev-vdW-DF2, 0.49 (43%) in r²SCAN+rVV10, 0.33 (29%) in optB88-vdW and 0.29 (25%) in RPBE. In rev-vdW-DF2, all of them were too strong. RPBE's error is mostly that of NH₃ and two alkanes, which it binds too weakly or not at all. In rev-vdW-DF2, 7 differences between them of over 0.2 eV (0.61 on average) were 25% off, and 100% had the right sign. So rev-vdW-DF2 missed our pass mark (0.2 eV and 25%, with differences under 50% off and 85% right in sign). Trends between faces are barely tested. No measured case had a halogen, a precursor or a large ligand, or was on Mo or a compound.", "A random 75 early fragments were searched again, about three times as hard and from another seed. In rev-vdW-DF2 that found a state over 0.1 eV lower (3% of a mean formation energy) in 6 of them, by at most 0.8 eV. The larger ones among them had had about 50 to 65 starts on PET-MAD, where later ones have 112."], "adsorption_energy_eV": {"reaction": "CH3NC(CH3)NCH2(g) → CH3NC(CH3)NCH2*", "rev-vdW-DF2": -3.27, "r²SCAN+rVV10": -3.65, "optB88-vdW": -3.28, "RPBE": -1.87, "range": "1.78 eV, 59% of their mean size (0.38 eV without RPBE)", "signs": "agree"}, "formation_energy_eV": {"reaction": "4 CH4(g) + 2 NH3(g) → CH3NC(CH3)NCH2* + 7 H2(g)", "rev-vdW-DF2": 2.87, "r²SCAN+rVV10": 3.27, "optB88-vdW": 2.75, "RPBE": 4.92, "range": "2.17 eV, 63% of their mean size (0.52 eV without RPBE)", "signs": "agree"}, "desorption": {"about": "Whole, by detailed balance with an ideal gas, assuming that every collision sticks with no barrier, on 15 sites a nm². It may react sooner. The adsorbate's atoms vibrate harmonically on a rigid slab, with imaginary modes and those under 50 cm⁻¹ raised to that, which understates the entropy of what is loosely bound.", "°C": [200, 300, 400], "rev-vdW-DF2_zero_point_change_on_adsorbing_eV": 0.1, "free_energy_of_adsorption_at_10_Pa_eV": {"rev-vdW-DF2": [-1.67, -1.35, -1.03], "r²SCAN+rVV10": [-2.05, -1.73, -1.42], "optB88-vdW": [-1.69, -1.37, -1.05], "RPBE": [-0.27, 0.05, 0.37]}, "log10_rate_constant_per_s": {"rev-vdW-DF2": [-13.8, -8.0, -3.9], "r²SCAN+rVV10": [-17.9, -11.3, -6.7], "optB88-vdW": [-14.0, -8.1, -4.0], "RPBE": [1.1, 4.3, 6.6], "range": [19.0, 15.6, 13.3], "range_without_RPBE": [4.1, 3.3, 2.8]}}, "in_rev-vdW-DF2": {"bonded": "C to 1 Si; N to 1 Si (×2)", "bonds_to_the_slab_Å": {"C1–Si(s)": [2.0], "N4–Si(s)": [1.82], "N10–Si(s)": [1.87]}, "own_bonds_Å": {"C1–N4": 1.48, "N4–C5": 1.35, "C5–C6": 1.5, "C5–N10": 1.36, "N10–C11": 1.48}, "bader_charge_e": -1.49, "bader_charges_e": {"C1": -0.26, "N4": -1.4, "C5": 0.98, "C6": 0.02, "N10": -1.35, "C11": 0.3}, "work_function_eV": {"clean": 4.92, "with_it": 3.7}, "largest_move_of_a_slab_atom_Å": 0.35, "wavenumbers_cm-1": "54 95 126 160 196 215 257 273 320 343 416 505 539 562 646 708 857 946 1004 1010 1084 1095 1130 1145 1170 1328 1357 1380 1390 1412 1434 1443 1455 1468 2894 2919 2941 2985 2994 3010 3027 3070", "poses_and_their_eV_above_it_on_the_structures_mesh": [["C to 1 Si; N to 1 Si (×2)", 0.0], ["C to 1 Si (×2); N to 1 Si; N to 1 Ni and 1 Si", 0.04], ["C to 1 Si; N to 1 Si (×2)", 0.06], ["C to 1 Si; N to 1 Si; N to 1 Ni", 0.2], ["C to 1 Ni; N to 1 Si (×2)", 0.28]], "structure_Å": "C1 0.00 0.00 1.58; H2 0.79 0.59 2.08; H3 -0.90 -0.02 2.20; N4 0.49 -1.37 1.29; C5 0.26 -2.43 2.09; C6 -0.31 -2.18 3.46; H7 -1.40 -2.36 3.46; H8 -0.14 -1.15 3.77; H9 0.13 -2.85 4.20; N10 0.50 -3.72 1.72; C11 0.17 -4.78 2.69; H12 0.34 -5.75 2.20; H13 -0.89 -4.73 2.99; H14 0.81 -4.73 3.58; Si(s) -0.53 0.90 -0.13; Si(s) 1.33 -1.44 -0.32; Si(s) 1.06 -4.41 0.07"}, "run_times": ["a search for a fragment's poses with the learned potential PET-MAD (104 atoms): 917 s on 16 vCPUs (AMD EPYC).", "relaxations with a learned potential, and not DFT (104 atoms): 39 s on one shared H100.", "rev-vdW-DF2 relaxation of a slab, 6 runs (90 to 104 atoms): 40 to 386 s each on 16 vCPUs (AMD EPYC, Intel Xeon).", "rev-vdW-DF2 single point on a slab, with a search for lower electronic states, 4 runs (90 to 104 atoms): 27 to 290 s each on 16 vCPUs (AMD EPYC).", "r²SCAN+rVV10 single point on a slab, with a search for lower electronic states, 2 runs (90 to 104 atoms): 126 to 417 s each on 16 vCPUs (AMD EPYC, Intel Xeon).", "optB88-vdW single point on a slab, with a search for lower electronic states, 2 runs (90 to 104 atoms): 44 to 49 s each on 16 vCPUs (AMD EPYC).", "RPBE single point on a slab, with a search for lower electronic states, 2 runs (90 to 104 atoms): 29 to 47 s each on 16 vCPUs (AMD EPYC).", "rev-vdW-DF2 force constants of an adsorbate by finite differences in the DFT code, 3 runs (104 atoms): 363 to 626 s each on 16 vCPUs (AMD EPYC, Intel Xeon)."]}